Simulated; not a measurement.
{"formula": "SrPd2As2", "space_group": "I4/mmm", "property": "orbital make-up of the electronic states", "method": {"name": "r²SCAN, with Löwdin's projections of the states", "program": "our DFT code", "known_error": "In our tests on 61 crystals, our DFT code and VASP agreed within 0.05 eV on a centre and 1 point on a share nine times in ten, but another choice of orbitals often changes a share by 10 to 60% of itself, and typically moves a centre by 0.1 eV, or by 0.3 for an early metal's d and 0.7 for a metal's p."}, "notes": ["Our DFT code projects the states on free atoms' orbitals, made orthogonal by Löwdin's method, and our own script averages over energy, so counts and shares are approximate.", "A shell's centre is the mean energy of the middle 80% of its filled states, over all its element's atoms, and its marks are the means around their 10% and 90% points. Its count includes its share of the bonds, so a formally empty shell has one too.", "Energies are from the Fermi level, and states are counted down to −12 eV, or −17 for As 4s and As 4p. A shell may have gaps between its marks, so its centre is a mean and needn't be a level. Weight in a distant band can pull a mark far out, and the centre too.", "Densities of states are of both spins, and are converged to about 5%, except beside narrow peaks and in dips. Those at the Fermi level are averaged over about 0.1 eV, so beside a steep edge they take in its tail.", "The rest of the states lies in shells that aren't named, such as most elements' outer s, or in no orbital, as between the atoms. Most metals' empty p shells aren't projected on, so their neighbours' counts and shares take in part of that weight.", "The empty d shell of Sr is projected on for the shares, and not for the counts.", "The d shell of Sr is wide enough to take in part of the neighbours' states, so its weight at the Fermi level can be too high.", "The remaining notes are on the crystal's structure and ground state.", "A crystal with this formula and space group has been made, but this one began from another, predicted structure, and needn't have the same arrangement of atoms."], "values": {"filled_shells": {"Pd 4d": {"electrons_per_atom": 9.3, "centre_eV": -3.21, "lower_mark_eV": -5.1, "upper_mark_eV": -1.5}, "As 4s": {"electrons_per_atom": 1.7, "centre_eV": -11.24, "lower_mark_eV": -12.7, "upper_mark_eV": -4.9}, "As 4p": {"electrons_per_atom": 3.8, "centre_eV": -3.54, "lower_mark_eV": -5.9, "upper_mark_eV": -0.7}}, "states_at_the_fermi_level_per_eV_per_atom": 0.37, "mean_states_per_eV_per_atom_in_ranges_from_the_fermi_level": {"−1.5 to 0 eV": 0.56, "−0.3 to 0 eV": 0.39, "0 to 0.3 eV": 0.31, "0 to 1.5 eV": 0.29}, "shares_at_the_fermi_level_percent": {"As 4p": 48, "Pd 4d": 30, "Sr 4d": 12, "As 4s": 5, "the rest": 5}, "states_at_the_fermi_level_per_eV_per_atom_of_its_element": {"Sr 4d": 0.22, "Pd 4d": 0.28, "As 4s": 0.043, "As 4p": 0.45}}, "structure": {"cell": {"a": 4.414, "c": 20.576}, "sites": [["Sr", "4e", 0, 0, 0.1229], ["Pd", "4c", 0, 0.5, 0], ["Pd", "4e", 0, 0, 0.3092], ["As", "4d", 0, 0.5, 0.25], ["As", "4e", 0, 0, 0.4313]], "relaxed_in": "r²SCAN", "starting_structure": "a calculated one from the Alexandria database"}, "ground_state": {"method": "r²SCAN", "program": "our DFT code", "energy_above_hull_meV_per_atom": 3, "magnetic_order": "none"}, "notes_on_the_results": {"notes": ["Within 1.5 eV of the Fermi level the density of states, per eV and atom and averaged over about 0.1 eV, is highest (0.72) at −0.95 eV. Within 1.5 eV of the Fermi level it is lowest (0.20) at +0.40 eV."]}, "run_times": {"this_property": ["Our DFT code, r²SCAN single point with density of states, 2 runs (10 atoms, 8×8×8 k-mesh, 15×15×15 k-mesh for the density of states): 45 to 55 s each on 16 vCPUs (Intel Xeon).", "Of these, the runs added for the analysis of the shells (methods run: r²SCAN) used 15 vCPU-minutes.", "Of these, the runs added for the analysis of the Fermi level (methods run: r²SCAN) used 12 vCPU-minutes.", "A calculation may also rest on runs that weren't added for it."]}}